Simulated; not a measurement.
{"formula": "Ca6Ag5Sb", "space_group": "Immm", "property": "Bader charges", "method": {"name": "r²SCAN, with Bader's analysis of the density", "program": "our DFT code", "known_error": "In our tests on over 100 crystals, our DFT code's and VASP's mean charges of an element differed by 0.01 e in the median, and by about 0.3 e at most, in perchlorates, where our DFT code's match a calculation with all the electrons."}, "notes": ["Sites are numbered by element in the order of the structure's list, and are given only where an element's atoms differ by 0.05 e or more.", "A Bader charge is not an oxidation state: in a salt it's usually smaller, and in an alloy it also counts how the atoms share the space.", "Our own script averages the atoms' charges, and gives any maximum of the density on a bond between two like atoms of a non-metal or metalloid to those atoms.", "Electrons between the atoms, as in an electride, count as an atom's unless the density has a maximum there.", "The values leave out spin–orbit coupling."], "structure": {"cell": {"a": 5.186, "b": 7.476, "c": 15.852}, "sites": [["Ca", "4g", 0, 0.247, 0], ["Ca", "8l", 0, 0.2502, 0.3333], ["Ag", "2b", 0, 0.5, 0.5], ["Ag", "4i", 0, 0, 0.1659], ["Ag", "4j", 0.5, 0, 0.3235], ["Sb", "2c", 0.5, 0.5, 0]], "relaxed_in": "r²SCAN", "starting_structure": "a calculated one from the Alexandria database"}, "values": {"mean_charges_e": {"Ca": 1.35, "Ag": -1.26, "Sb": -1.81}, "charges_of_unlike_sites_e": {"Ag1": -1.23, "Ag2": -1.33, "Ag3": -1.19}, "mean_basin_volumes_Å3": {"Ca": 15.1, "Ag": 34.6, "Sb": 43.8}}, "ground_state": {"method": "r²SCAN", "program": "our DFT code", "energy_above_hull_meV_per_atom": 52, "magnetic_order": "none"}, "run_times": {"this_property": ["Our DFT code, r²SCAN single point with Bader charges (12 atoms, 320 k-points): 16 s on 16 vCPUs (AMD EPYC)."]}}